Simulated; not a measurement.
{"formula": "ScPTe", "space_group": "Pnma", "property": "relaxed structure and formation energy", "method": {"name": "r²SCAN", "program": "dft", "known_error": "On compounds other than oxides and halides in our tests, it missed measured formation enthalpies by 0.06 eV per atom and volumes by 1.6% on average. Its competing phases and elements may have used any of our builds. Put on one zero, their energies agreed within 0.13 meV per atom in nine of ten, but about one magnetic run in fifty ended in another state."}, "notes": ["A learned potential took the relaxation's first steps, and DFT finished it. No distortion of lower symmetry was looked for, except any that an order of spins or orbitals brings, so the crystal may be unstable against one.", "The values with spin–orbit coupling rest on a further run, with no atom moved. All the others leave it out.", "The hull is built from a list of measured and predicted phases of these elements, in the same method. Most of those were relaxed by a learned potential and then loosely by DFT, which in a few left the potential's cell as it was.", "In our tests the cohesive energies of 22 transition metals missed by 0.4 eV per atom on average, and a compound carries its elements' errors in proportion.", "The formation energy is relative to hcp Sc (ferromagnetic in r²SCAN, unlike the real metal; the moments lower that metal by about 40 meV per Sc atom), black P (measured enthalpies usually start from red P or else from white P, which lies higher) and trigonal Te.", "Our list of phases has no other structure of this formula, so none was compared."], "caution": "Some of these results are doubtful; see the notes after them.", "values": {"formation_energy_eV_per_atom": -1.081, "energy_above_hull_meV_per_atom": 97, "cohesive_energy_eV_per_atom": 4.31, "band_gap_eV": 0.0, "states_at_fermi_level_per_eV_per_atom": 0.05, "unenhanced_sommerfeld_coefficient_mJ_per_K2_per_mol_of_atoms": 0.12, "density_g_per_cm3": 5.31, "volume_Å3_per_atom": 21.21, "magnetic_order": "none", "formation_energy_with_spin_orbit_eV_per_atom": -1.077, "band_gap_with_spin_orbit_eV": 0.0, "states_at_fermi_level_with_spin_orbit_per_eV_per_atom": 0.06, "dimensions_of_bonding": 3, "is_polar": false, "nearest_neighbours_Å": {"P–P": 2.39, "Sc–P": 2.72, "Sc–Te": 2.93}, "neighbours": {"Sc": "4 P (1 at 2.72, 2 at 2.90 and 1 at 3.07 Å) and 5 Te (2 at 2.93, 2 at 2.98 and 1 at 3.09 Å)", "P": "2 P at 2.39 Å (105° apart), 4 Sc (1 at 2.72, 2 at 2.90 and 1 at 3.07 Å) and 2 Te at 3.19 Å", "Te": "5 Sc (2 at 2.93, 2 at 2.98 and 1 at 3.09 Å) and 2 P at 3.19 Å"}, "shortest_distances_of_other_pairs_Å": {"Sc–Sc": 3.8}, "lowest_mixture_of_other_formulas": [{"formula": "Sc2Te3", "space_group": "Fddd", "share_of_atoms": 0.556, "formation_energy_eV_per_atom": -1.443, "structure_is_from": "the Materials Project"}, {"formula": "ScP", "space_group": "Fm-3m", "share_of_atoms": 0.222, "formation_energy_eV_per_atom": -1.693, "structure_is_from": "the Materials Project"}, {"formula": "P", "share_of_atoms": 0.222}], "energy_above_that_mixture_meV_per_atom": 97}, "structure": {"cell": {"a": 7.11, "b": 3.803, "c": 9.414}, "sites": [["Sc", "4c", 0.2408, 0.25, 0.1568], ["P", "4c", 0.089, 0.25, 0.4622], ["Te", "4c", 0.0809, 0.25, 0.8522]], "relaxed_in": "r²SCAN", "before_relaxation": {"source": "a calculated one from the Alexandria database", "space_group": "Pnma", "cell": {"a": 7.095, "b": 3.808, "c": 9.394}, "sites": [["Sc", "4c", 0.2415, 0.25, 0.157], ["P", "4c", 0.0903, 0.25, 0.4623], ["Te", "4c", 0.0815, 0.25, 0.8533]]}}, "notes_on_the_results": {"notes": ["The states at the Fermi level are averaged over about 0.1 eV. Its bands overlap so little that this average may be what gives it most of them, so they and the Sommerfeld coefficient are only rough.", "Through its 4 P and 5 Te, Sc shares faces with 4 Sc, edges with 8 Sc, and corners with 4 Sc.", "No moments survive from a start with parallel spins.", "Any gap is under 0.05 eV, as the valence and conduction bands touch or nearly do. They are at most 0.02 eV apart.", "With spin–orbit coupling any gap is at most 0.03 eV.", "Its bands, in r²SCAN, touch or overlap only slightly, and that functional can close a real gap."]}, "run_times": {"relaxation_and_ground_state": ["The learned potential PET-MAD, first guess at the structure, which DFT may not use (12 atoms): 13 s on 4 vCPUs (Intel Xeon).", "r²SCAN single point, 5 runs (12 atoms): from 7 s (48 k-points, light settings) to 29 s (40 k-points, spin-polarised) on 4 vCPUs (Intel Xeon), summing to 90 s.", "r²SCAN relaxation (12 atoms, 72 k-points, 6 steps): 28 s on 4 vCPUs (Intel Xeon).", "r²SCAN relaxation (12 atoms, 144 k-points, 4 steps): 13 s on 16 vCPUs (Intel Xeon).", "r²SCAN single point with band energies, 2 runs (12 atoms, 96 k-points): 12 s (bands at 117 k-points) and 17 s (bands at 512 k-points) on 16 vCPUs (AMD EPYC).", "r²SCAN single point with band energies, 2 runs (12 atoms, 96 k-points): 20 s (bands at 26 k-points) and 28 s (bands at 47 k-points) on 4 vCPUs (Intel Xeon).", "r²SCAN single point with density of states (12 atoms, 72 k-points, 576-point k-mesh for the density of states): 7 s on 16 vCPUs (AMD EPYC).", "r²SCAN+SOC single point with density of states (12 atoms, 72 k-points, 576-point k-mesh for the density of states): 1.8 min on 16 vCPUs (AMD EPYC).", "r²SCAN+SOC single point with band energies (12 atoms, 72 k-points, bands at 15 k-points): 10 s on 16 vCPUs (AMD EPYC).", "Together these used 57 vCPU-minutes."]}}